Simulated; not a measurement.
{"formula": "NaScGeTe3", "space_group": "P2_1/m", "property": "relaxed structure and formation energy", "method": {"name": "r²SCAN+rVV10", "program": "dft"}, "notes": ["A learned potential took the relaxation's first steps, and DFT finished it. No distortion of lower symmetry was looked for, except any that an order of spins or orbitals brings, so the crystal may be unstable against one.", "The values with spin–orbit coupling rest on a further run, with no atom moved. All the others leave it out.", "The hull is built from a list of measured and predicted phases of these elements, in the same method. Most of those were relaxed by a learned potential and then loosely by DFT, which in a few left the potential's cell as it was.", "In our tests the cohesive energies of 22 transition metals missed by 0.4 eV per atom on average, and a compound carries its elements' errors in proportion.", "A label such as Te1 counts that element's sites, in the structure's order.", "The formation energy is relative to bcc Na, hcp Sc (ferromagnetic in r²SCAN+rVV10, unlike the real metal; the moments lower that metal by about 40 meV per Sc atom), diamond Ge and trigonal Te.", "Our list of phases has no other structure of this formula, so none was compared.", "Without spin–orbit coupling, a narrow gap in r²SCAN+rVV10 of a compound of Sb, Te, Hg or Tl can be too wide as well as too narrow.", "With spin–orbit coupling a gap in r²SCAN+rVV10 is usually too narrow, so it needn't be nearer the real one than the gap without."], "values": {"formation_energy_eV_per_atom": -0.915, "energy_above_hull_meV_per_atom": 48, "cohesive_energy_eV_per_atom": 3.73, "band_gap_eV": 0.85, "gap_is_direct": true, "least_direct_gap_eV": 0.85, "density_g_per_cm3": 4.9, "volume_Å3_per_atom": 29.56, "magnetic_order": "none", "formation_energy_with_spin_orbit_eV_per_atom": -0.908, "band_gap_with_spin_orbit_eV": 0.73, "least_direct_gap_with_spin_orbit_eV": 0.73, "dimensions_of_bonding": 3, "is_polar": false, "nearest_neighbours_Å": {"Ge–Te": 2.66, "Sc–Te": 2.9, "Na–Te": 3.16}, "neighbours": {"Na": "7 Te at 3.16 to 3.88 Å and 1 Ge at 3.24 Å [1 more Te at 4.63 Å]", "Sc": "6 Te at 2.90 to 2.96 Å [ScTe₆ octahedron]", "Ge": "3 Te (1 at 2.66 and 2 at 2.80 Å), 2 Ge at 2.85 Å and 1 Na at 3.24 Å", "Te1": "1 Ge at 2.66 Å, 2 Sc at 2.96 Å and 2 Na at 3.35 Å", "Te2": "3 Sc (2 at 2.90 and 1 at 2.91 Å) and 2 Na at 3.16 Å", "Te3": "2 Ge at 2.80 Å, 1 Sc at 2.94 Å and 3 Na (2 at 3.53 and 1 at 3.88 Å)"}, "shortest_distances_of_other_pairs_Å": {"Sc–Ge": 3.81}, "lowest_mixture_of_other_formulas": [{"formula": "NaScTe2", "space_group": "R-3m", "share_of_atoms": 0.667, "formation_energy_eV_per_atom": -1.409, "structure_is_by_analogy": true}, {"formula": "GeTe", "space_group": "R-3m", "share_of_atoms": 0.333, "formation_energy_eV_per_atom": -0.069, "structure_is_from": "Alexandria"}], "energy_above_that_mixture_meV_per_atom": 48}, "structure": {"cell": {"a": 8.648, "b": 4.106, "c": 10.358, "beta": 105.34}, "sites": [["Na", "2e", 0.2105, 0.25, 0.2627], ["Sc", "2e", 0.6375, 0.25, 0.1623], ["Ge", "2e", 0.1163, 0.25, 0.5455], ["Te", "2e", 0.1074, 0.25, 0.8007], ["Te", "2e", 0.6077, 0.25, 0.8762], ["Te", "2e", 0.6626, 0.25, 0.4514]], "relaxed_in": "r²SCAN+rVV10", "before_relaxation": {"source": "a calculated one from the Open Quantum Materials Database", "space_group": "P2_1/m", "cell": {"a": 8.511, "b": 4.142, "c": 10.961, "beta": 107.39}, "sites": [["Na", "2e", 0.2289, 0.25, 0.2701], ["Sc", "2e", 0.6369, 0.25, 0.1592], ["Ge", "2e", 0.1203, 0.25, 0.5507], ["Te", "2e", 0.0997, 0.25, 0.7911], ["Te", "2e", 0.6172, 0.25, 0.8891], ["Te", "2e", 0.6503, 0.25, 0.434]]}}, "notes_on_the_results": {"notes": ["Through its 7 Te, Na shares faces with 2 Na and 1 Sc, edges with 2 Na, 1 Sc and 1 Ge, and corners with 8 Sc and 6 Ge. Through its 6 Te, Sc shares a face with 1 Na, edges with 1 Na, 4 Sc and 2 Ge, and corners with 8 Na. Through its 3 Te, Ge shares edges with 1 Na and 2 Sc, and corners with 6 Na and 2 Ge (Ge–Te–Ge 94°).", "No moments survive from a start with parallel spins.", "The band gap is direct, at Γ. The conduction bands are as low at a point near k = (0.05, 0, 0.25), to within 0.01 eV. Here k is in the reciprocal axes of the conventional cell."], "on_the_method": {"known_error": "On compounds with a large volume per atom in our tests, it missed measured formation enthalpies by 0.06 eV per atom and volumes by 1.7% on average. Its competing phases and elements may have used any of our builds. Put on one zero, their energies agreed within 0.13 meV per atom in nine of ten, but about one magnetic run in fifty ended in another state."}}, "run_times": {"relaxation_and_ground_state": ["The learned potential PET-MAD, first guess at the structure, which DFT may not use (12 atoms): 9 s on 4 vCPUs (Intel Xeon).", "r²SCAN+rVV10 single point, 2 runs (12 atoms): 13 s (36 k-points) and 19 s (30 k-points, spin-polarised) on 4 vCPUs (Intel Xeon).", "r²SCAN+rVV10 single point, 2 runs (12 atoms): 15 s (120 k-points) and 16 s (144 k-points) on 16 vCPUs (Intel Xeon).", "r²SCAN+rVV10 relaxation (12 atoms, 48 k-points, 9 steps): 22 s on 16 vCPUs (Intel Xeon).", "r²SCAN+rVV10 single point with band energies, 2 runs (12 atoms, 60 k-points): 14 s (bands at 21 k-points) and 18 s (bands at 119 k-points) on 16 vCPUs (Intel Xeon).", "r²SCAN+rVV10+SOC single point with band energies, 2 runs (12 atoms, 36 k-points): 21 s (bands at 15 k-points) and 25 s (with a search for the band edges over many further k-points) on 16 vCPUs (Intel Xeon).", "Together these used 38 vCPU-minutes."]}}